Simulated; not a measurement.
{"formula": "Na2BeSiO4", "space_group": "P2_1/c", "property": "point defect", "of": {"defect": "interstitial O"}, "method": {"name": "HSE06 supercell at one k-point, with the atoms held where r²SCAN left them after a search in PBEsol, and corrected for its size", "program": "VASP 6.6.1, with our DFT code for the band gap and the permittivities, and pydefect 0.10.1 for the correction"}, "notes": ["Charges from +2 to −2 were calculated, in a supercell of 128 atoms whose images lie 12.1 Å apart. There, at one mean-value k-point, away from Γ, VASP relaxed 17 defect structures with PBEsol, and then, with r²SCAN, the best at each charge that the defect held. A relaxation stops, often at its first step in the second functional, once it is predicted to gain under 4 meV more in the first or 8 meV in the second, and that gain is counted. One that runs out of steps may have up to 50 meV left. The size correction (after Kumagai and Oba) uses a static permittivity of 4.8 to 7.7 by axis.", "Each charge's spin was chosen at a k-point that splits degenerate levels, and in PBEsol unless another came close there, so a higher one may be the true one. Only its likeliest places were calculated, so a lower one may have been missed. Only the nearest neighbours are listed, so longer bonds may be left out.", "The remaining notes are on the crystal's structure and ground state.", "The gap in r²SCAN is typically 20 to 30% too narrow, by our tests."], "caution": "Some of these results are doubtful; see the notes after them.", "structure": {"cell": {"a": 7.023, "b": 4.938, "c": 9.896, "beta": 90.03}, "sites": [["Na", "4e", 0.0015, 0.2097, 0.1102], ["Na", "4e", 0.2642, 0.6837, 0.1397], ["Be", "4e", 0.499, 0.6582, 0.412], ["Si", "4e", 0.278, 0.156, 0.3419], ["O", "4e", 0.0605, 0.2354, 0.3756], ["O", "4e", 0.3143, 0.6635, 0.8787], ["O", "4e", 0.3174, 0.207, 0.1807], ["O", "4e", 0.4385, 0.168, 0.9254]], "relaxed_in": "r²SCAN", "starting_structure": "a calculated one from the Materials Project"}, "values": {"host_band_gap_eV": 6.53, "stable_charges": [1, 0, -1, -2], "transition_levels": [{"charges": "+1/0", "above_valence_band_eV": 1.04, "below_conduction_band_eV": 5.49}, {"charges": "0/-1", "above_valence_band_eV": 3.92, "below_conduction_band_eV": 2.6}, {"charges": "-1/-2", "above_valence_band_eV": 4.36, "below_conduction_band_eV": 2.16}]}, "ground_state": {"method": "r²SCAN", "program": "our DFT code", "energy_above_hull_meV_per_atom": 0, "magnetic_order": "none"}, "notes_on_the_results": {"notes": ["VASP then ran HSE06 on four of the defect's structures and on the perfect cell, with the atoms held. Those are the states that were stable in r²SCAN or might become so, and the hybrid hasn't tested any other charge. The valence-band top is the perfect cell's highest level, moved by r²SCAN's step from its k-point to the true top, and the gap of 6.5 eV is HSE06's by our DFT code.", "As the Fermi level rises through the gap, the defect's charge goes from +1 to 0, then −1, then −2. (+1/0) lies 1.04 eV above the valence-band top and 5.49 eV below the conduction-band bottom. (0/−1) lies 3.92 eV above the valence-band top and 2.60 eV below the conduction-band bottom. (−1/−2) lies 4.36 eV above the valence-band top and 2.16 eV below the conduction-band bottom.", "Counting from the valence-band top, the study from r²SCAN's energies, in the same gap, has (+1/0) at 1.06 eV; (0/−1) at 3.69 eV; (−1/−2) at 4.45 eV.", "At a charge of −2, it has 2 Be at 1.59 Å, 1 Si at 1.92 Å and 1 Na at 2.07 Å, and one Be atom has moved 0.8 Å towards it. At a charge of −1, with one unpaired electron and 95% of the atoms' spin on two O, it has 1 Si at 1.75 Å, 1 O at 2.06 Å and 3 Na at 2.17 Å, and one O atom has moved 0.9 Å away from it. At a charge of 0, it has 1 O at 1.52 Å. At a charge of +1, with one unpaired electron and 94% of the atoms' spin on two O, it has 1 O at 1.35 Å.", "At a charge of +1, HSE06 leaves a force of 1.5 eV/Å, net of any in the perfect cell, on an atom, so that state might gain up to some tenths of an eV by relaxing.", "In the study in r²SCAN, the last hole at a charge of +1 is bound hardly more deeply, if at all, than one that traps itself in the perfect crystal, which gains 1.04 eV with its self-interaction avoided. So it may belong or pass to the host, and that charge may not be stable. HSE06 often makes so wide a gap too narrow, by a few tenths of an eV or, in the widest, by over 2 eV, so levels may lie further from one edge or both than is given, and one just inside the true gap may be missed."], "on_the_method": {"known_error": "This sort of defect wasn't checked systematically, but donors' levels deeper than 0.1 eV were 0.3 eV from measured ones on average, and anion vacancies' 0.5 eV."}}, "run_times": {"this_property": ["Our DFT code, r²SCAN single point (32 atoms, 32 k-points): 15 s on 4 vCPUs (Intel Xeon 6975P-C).", "Our DFT code, HSE06 single point with band energies (32 atoms, 18 k-points, bands at 1 k-point): 2.2 min on 16 vCPUs (Intel Xeon).", "Our DFT code, r²SCAN single point with band energies (32 atoms, 72 k-points, bands at 4 k-points): 41 s on 4 vCPUs (Intel Xeon Platinum 8488C).", "Our DFT code, r²SCAN DFPT Γ-point phonons, permittivity and Born charges with their ground state (32 atoms, 32 k-points, further k-points of its own for the field's response): 40 s on 16 vCPUs (AMD EPYC).", "pydefect, finite-size charge corrections, 19 runs: 2 to 3 s each on 4 vCPUs, summing to 43 s.", "Its runs, timed or not, include those on the perfect crystal, and the semilocal search for the defect's structures."]}}